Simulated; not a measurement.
{"formula": "Na2P3", "space_group": "Fmmm", "property": "refractive index and optical absorption", "method": {"name": "r²SCAN by independent particles, moved to HSE06's gap, without excitons, local fields, phonons or spin–orbit coupling", "program": "dft", "known_error": "In our tests on 54 crystals with direct gaps over 1.2 eV, it missed the refractive index measured below the gap by 3% on average, while Abbe numbers were about a quarter too high, and absorption near the edge was often only half the measured."}, "notes": ["Local fields, which are strong in a molecule or a molecular ion, would lower the index most along its bonds, and can halve the birefringence.", "Coordinates of k are in the reciprocal axes of the conventional cell."], "caution": "The crystal's structure or ground state is in some doubt; see the notes after the results.", "values": {"refractive_index_at_long_wavelengths": 2.91, "electronic_permittivity": 8.44, "refractive_index_at_589_nm": 3.14, "refractive_index_at_589_nm_by_polarisation": {"along a": 3.08, "along b": 2.46, "along c": 3.81}, "birefringence_at_long_wavelengths": 1.052, "birefringence_at_589_nm": 1.345, "abbe_number": null, "onset_of_direct_absorption_at_1_per_μm_eV": 1.34, "onset_above_band_gap_eV": 0.7, "onset_of_direct_absorption_at_10_per_μm_eV": 1.73, "direct_absorption_at_589_nm_per_μm": 25, "efficiency_of_an_ideal_solar_cell_0.5_μm_thick_by_direct_absorption_percent": 12.2}, "structure": {"cell": {"a": 7.716, "b": 8.613, "c": 13.239}, "sites": [["Na", "8f", 0.25, 0.25, 0.25], ["Na", "8h", 0, 0.2409, 0], ["P", "8i", 0, 0, 0.3362], ["P", "16n", 0.2423, 0, 0.4184]], "relaxed_in": "r²SCAN", "starting_structure": "a calculated one from the Open Quantum Materials Database"}, "ground_state": {"method": "r²SCAN", "program": "dft", "energy_above_hull_meV_per_atom": 30, "magnetic_order": "none"}, "notes_on_the_results": {"notes": ["Every transition is moved up by 0.29 eV, which makes the least direct gap 0.90 eV, as in HSE06. The band gap in HSE06 is 0.64 eV, and without phonons nothing is absorbed between the two.", "The transition across r²SCAN's least direct gap, at the zone-boundary point k = (0, 1, 0), is weak: its Kane energy 2|p|²/m is 0.05 eV, as a mean over polarisations (0.00 along a, 0.16 along b and 0.00 along c). The first transition at that point whose mean Kane energy is 1 eV or more lies 0.46 eV higher.", "Direct absorption that is under 1 per μm, but can still matter in a thick piece, begins at the least direct gap of 0.90 eV.", "Some polarisation reaches 1 per μm at 1.31 eV, and at 1.74 eV all of them do, a spread of 0.43 eV. By axis, it is first reached at 1.31 eV along a, 1.74 eV along b and 1.69 eV along c.", "Up to 8 eV, the mean ε₂, smoothed by 0.1 eV, has peaks of 8.4 at 2.4 eV, 8.9 at 4.0 eV, 12 at 5.5 eV and 6.7 at 7.7 eV.", "Light of 589 nm lies above the direct gap, so the index there is the real part of a complex one, which we haven't tested and which can change fast with the wavelength. The mean index doesn't rise from 656 nm to 486, where it is 3.34 and 2.18, so it has no Abbe number.", "Sunlight (AM1.5G) offers 61.1 mA/cm² above the band gap of 0.64 eV, of which a film 500 nm thick on a mirror, with no reflection at its front, absorbs 37.3 by direct transitions. With only the radiative loss of a perfect absorber with that gap, a film's efficiency would be 12.2%.", "The onsets share the error of HSE06's gap. In our tests on 27 semiconductors to which it gave under 1 eV, HSE06 missed the measured gap by 0.2 eV on average.", "The remaining notes are on the crystal's structure and ground state.", "In r²SCAN, a gap as narrow as this crystal's is often half the real one, or less."]}, "run_times": {"this_property": ["HSE06 single point with band energies (10 atoms, 75 k-points, bands at 5 k-points): 16 s on 16 vCPUs (Intel Xeon).", "r²SCAN single point with independent-particle optics (10 atoms, 144 k-points, 36-point k-mesh for the optics, 75 bands, k·p interpolation between the k-points): 75 s on 4 vCPUs (Intel Xeon).", "r²SCAN single point with independent-particle optics (10 atoms, 144 k-points, 1 k-point for the optics, 15 empty bands): 24 s on 4 vCPUs (Intel Xeon).", "Together these used 11 vCPU-minutes."]}}